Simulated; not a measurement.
{"formula": "LaGa6", "space_group": "P4/nbm", "property": "Seebeck coefficient against doping and temperature", "of": {"carriers": "holes"}, "method": {"name": "Boltzmann equation at a constant relaxation time, on HSE06's bands with spin–orbit coupling, as our own script fitted them to its levels and r²SCAN's", "program": "The DFT code and BoltzTraP2 26.3.1", "known_error": "In our tests on five undoped semimetals at 300 K, it had the wrong sign in two, and missed the measured coefficients by 8 to 79 μV/K, while it gave another, Fe₂VAl, a false gap of about 1 eV. In later tests with the DFT code on ScAs and WSi₂, whose bands overlap by over 1 eV, it had the right signs, and missed their small coefficients by up to 7 μV/K. Our only test on a doped crystal whose bands overlap by over 0.1 eV in r²SCAN was Cu₃SbSe₄, which is really a semiconductor, and there it missed measured coefficients by up to 370 μV/K."}, "notes": ["Each mass is that of one parabolic band with as many holes and the same conductivity or Seebeck coefficient. Those are of the holes alone, and count the undoped crystal's own among them.", "The values without an axis are for grains of all orientations side by side.", "While one sign of carrier conducts, the coefficient depends on how the relaxation time changes with energy, and not on its length. The second set of values has scattering in proportion to the density of states, which in doped crystals missed measurements by more, nearly always falling short, and sometimes had the wrong sign. Among undoped semimetals it had the measured sign in CoSi, NbP, NbAs, TaAs and ScAs, but on r²SCAN's bands not in Fe₂VAl.", "Doping only moves the Fermi level in the static crystal's bands, which is crude at 10²¹ per cm³. Phonon drag and polarons are left out, and whether the crystal can be so doped or so heated isn't calculated.", "The remaining notes are on the crystal's structure and ground state.", "A real form can lie above another if it is made at high pressure or temperature. DFT can also misrank two forms, as r²SCAN puts rutile above anatase, and hcp Co above bcc."], "caution": "Some of these results are doubtful; see the notes after them.", "values": {"seebeck_coefficient_microvolt_per_K": null}, "structure": {"origin_choice": 2, "cell": {"a": 6.084, "c": 7.687}, "sites": [["La", "2c", 0.75, 0.25, 0], ["Ga", "4g", 0.25, 0.25, 0.161], ["Ga", "8m", 0.0186, 0.9814, 0.3422]], "relaxed_in": "r²SCAN", "starting_structure": "a calculated one from the Materials Project"}, "ground_state": {"method": "r²SCAN", "program": "dft", "energy_above_hull_meV_per_atom": 15, "magnetic_order": "none"}, "notes_on_the_results": {"notes": ["The fit to HSE06's levels misses by more than our check allows. The interpolation misses further points by about 19 meV, which is more than our check allows. So the figures are only a guide, and aren't counted as this crystal's values.", "The bands are r²SCAN's, corrected by a fit to HSE06's own levels at 60 k-points. Near the edges the fit misses a point that is left out of it by about 69 meV, on average.", "The bands have an overlap of 1.66 eV, against an overlap of 1.42 eV in r²SCAN with spin–orbit coupling. A narrow gap or an overlap can change much with the method, and these results with it. HSE06 places f bands only roughly, so these results would be unreliable if the narrow f bands of La lay near a band edge, which this calculation doesn't tell.", "Within 0.3 eV of their top, the valence bands have maxima at a point near k = (0.5, 0.37, 0) (4 valleys) and at a point near k = (0.33, 0, 0.5) (4 valleys, 0.27 eV lower). Here k is in the reciprocal axes of the conventional cell. Valleys with a barrier of under 15 meV between them count as one.", "BoltzTraP2 interpolated the bands from 641 k-points that symmetry leaves distinct, and misses further points in and around the overlap by about 19 meV.", "If the real crystal has a gap, even HSE06 may leave it too narrow or closed, since the structure was relaxed without one, which can move the bonds that set it.", "The undoped crystal's own electrons and holes change the coefficient by 10 μV/K or more up to 10²¹ per cm³ at 300 K, up to 10²¹ at 600 K and up to 10²¹ at 900 K, and the second set's often at heavier doping and lower temperature too. Those values, of which some even have their sign reversed, hang on the overlap, and on giving electrons and holes the same relaxation time.", "The undoped values hang on the overlap, and the coefficient above all on the assumption that electrons and holes have the same relaxation time. At 300 K the two sets disagree even in its sign, so the bands alone don't settle it.", "No doping that was calculated gives the coefficient the carriers' own sign, so they have no power factor.", "The remaining notes are on the crystal's structure and ground state.", "The crystal lies 15 meV per atom above another structure of this formula, one from our own calculations in space group C2/m."]}, "run_times": {"this_property": ["r²SCAN+SOC single point with band energies, 15 runs (14 atoms, 192 k-points): from 24 s (bands at 6 k-points) to 60 s (bands at 69 k-points) on 16 vCPUs (AMD EPYC), summing to 11 min.", "Gaussian-process model of a hybrid's correction to the bands, 5 runs: 1 to 2 s each on 4 vCPUs (AMD EPYC), summing to 6 s.", "HSE06+SOC single point with band energies, 9 runs (14 atoms, 3×3×3 k-mesh, bands at 6 k-points, light settings): 4.9 to 6.2 min each on 32 vCPUs (AMD EPYC), summing to 50 min.", "BoltzTraP2, band interpolation and Boltzmann transport (14 atoms, 20 bands, 641 irreducible k-points): 10 s on 4 vCPUs (AMD EPYC).", "BoltzTraP2, band interpolation and search for valleys (14 atoms, 20 bands, 641 irreducible k-points): 8 s on 4 vCPUs (AMD EPYC).", "Together these used 30 vCPU-hours."]}}